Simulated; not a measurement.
{"formula": "GdPd2Ga", "space_group": "Pnma", "property": "orbital make-up of the electronic states", "method": {"name": "r²SCAN, with Löwdin's projections of the states", "program": "our DFT code", "known_error": "In our tests on 61 crystals, our DFT code and VASP agreed within 0.05 eV on a centre and 1 point on a share nine times in ten, but another choice of orbitals often changes a share by 10 to 60% of itself, and typically moves a centre by 0.1 eV, or by 0.3 for an early metal's d and 0.7 for a metal's p."}, "notes": ["Our DFT code projects the states on free atoms' orbitals, made orthogonal by Löwdin's method, and our own script averages over energy, so counts and shares are approximate.", "A shell's centre is the mean energy of the middle 80% of its filled states, over all its element's atoms, and its marks are the means around their 10% and 90% points. Its count includes its share of the bonds, so a formally empty shell has one too.", "r²SCAN puts Gd's filled 4f states about 3 eV too high, and its empty ones too low.", "Energies are from the Fermi level, and states are counted down to −12 eV, or −17 for Gd 5d, Ga 4s and Ga 4p. A shell may have gaps between its marks, so its centre is a mean and needn't be a level. Weight in a distant band can pull a mark far out, and the centre too.", "Densities of states are of both spins, and are converged to about 5%, except beside narrow peaks and in dips. Those at the Fermi level are averaged over about 0.1 eV, so beside a steep edge they take in its tail.", "The rest of the states lies in shells that aren't named, such as most elements' outer s, or in no orbital, as between the atoms. Most metals' empty p shells aren't projected on, so their neighbours' counts and shares take in part of that weight.", "The d shell of Gd is wide enough to take in part of the neighbours' states, so its weight in the filled states and at the Fermi level can be too high.", "These states are calculated without spin–orbit coupling, which would split Gd 4f.", "The remaining notes are on the crystal's structure and ground state.", "r²SCAN can choose the wrong magnetic order in a metal."], "caution": "The crystal's structure or ground state is in some doubt; see the notes after the results.", "structure": {"cell": {"a": 7.423, "b": 7.087, "c": 5.62}, "sites": [["Gd", "4c", 0.0309, 0.25, 0.1451], ["Pd", "8d", 0.1801, 0.0521, 0.5903], ["Ga", "4c", 0.3824, 0.25, 0.8555]], "relaxed_in": "r²SCAN", "starting_structure": "a calculated one from the Materials Project"}, "values": {"filled_shells": {"Gd 5d": {"electrons_per_atom": 2.0, "centre_eV": -2.59, "lower_mark_eV": -6.0, "upper_mark_eV": -0.3}, "Gd 4f": {"electrons_per_atom": 7.1, "centre_eV": -5.45, "lower_mark_eV": -5.5, "upper_mark_eV": -5.4}, "Pd 4d": {"electrons_per_atom": 9.3, "centre_eV": -3.27, "lower_mark_eV": -4.6, "upper_mark_eV": -2.0}, "Ga 4s": {"electrons_per_atom": 1.2, "centre_eV": -6.91, "lower_mark_eV": -8.3, "upper_mark_eV": -1.9}, "Ga 4p": {"electrons_per_atom": 2.3, "centre_eV": -2.87, "lower_mark_eV": -5.0, "upper_mark_eV": -0.4}}, "states_at_the_fermi_level_per_eV_per_atom": 0.52, "mean_states_per_eV_per_atom_in_ranges_from_the_fermi_level": {"−1.5 to 0 eV": 0.45, "−0.3 to 0 eV": 0.49, "0 to 0.3 eV": 0.48, "0 to 1.5 eV": 0.52}, "shares_at_the_fermi_level_percent": {"Gd 5d": 32, "Ga 4p": 29, "Pd 4d": 19, "Ga 4s": 3, "Gd 4f": 2, "the rest": 15}, "states_at_the_fermi_level_per_eV_per_atom_of_its_element": {"Gd 5d": 0.66, "Gd 4f": 0.042, "Pd 4d": 0.2, "Ga 4s": 0.062, "Ga 4p": 0.6}}, "ground_state": {"method": "r²SCAN", "program": "our DFT code", "energy_above_hull_meV_per_atom": 0, "magnetic_order": "ferromagnetic", "kind_of_order_is_decided_in_this_method": false}, "notes_on_the_results": {"notes": ["Within 1.5 eV of the Fermi level the density of states, per eV and atom and averaged over about 0.1 eV, is highest (1.57) at the upper end of that range. Within 1.5 eV of the Fermi level it is lowest (0.34) at −1.15 eV.", "The remaining notes are on the crystal's structure and ground state.", "The magnetic order is undecided, since the lowest states are too close to rank with confidence."]}, "run_times": {"this_property": ["Our DFT code, r²SCAN single point with density of states (16 atoms, 175 k-points, 1,080-point k-mesh for the density of states, spin-polarised): 2.6 min on 16 vCPUs (AMD EPYC)."]}}